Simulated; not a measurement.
{"formula": "La3Cu2Ga9", "space_group": "Immm", "property": "relaxed structure and formation energy", "method": {"name": "r²SCAN", "program": "dft", "known_error": "On alloys and other crystals with few anions or none in our tests, it missed measured formation enthalpies by 0.05 eV per atom and volumes by 1.5% on average. Its competing phases and elements may have used any of our builds. Put on one zero, their energies agreed within 0.13 meV per atom in nine of ten, but about one magnetic run in fifty ended in another state."}, "notes": ["A learned potential took the relaxation's first steps, and DFT finished it. No distortion of lower symmetry was looked for, except any that an order of spins or orbitals brings, so the crystal may be unstable against one.", "The hull is built from a list of measured and predicted phases of these elements, in the same method. Most of those were relaxed by a learned potential and then loosely by DFT, which in a few left the potential's cell as it was.", "In our tests the cohesive energies of 22 transition metals missed by 0.4 eV per atom on average, and a compound carries its elements' errors in proportion.", "The states at the Fermi level are averaged over about 0.1 eV.", "A label such as La1 counts that element's sites, in the structure's order.", "The formation energy is relative to double hcp La, fcc Cu and α-Ga.", "Our list of phases has no other structure of this formula, so none was compared."], "structure": {"cell": {"a": 4.349, "b": 9.945, "c": 12.689}, "sites": [["La", "2a", 0, 0, 0], ["La", "4i", 0, 0, 0.3182], ["Cu", "4h", 0, 0.2266, 0.5], ["Ga", "2d", 0.5, 0, 0.5], ["Ga", "8l", 0, 0.2749, 0.1315], ["Ga", "8l", 0, 0.3667, 0.3367]], "relaxed_in": "r²SCAN", "before_relaxation": {"source": "a calculated one from the Alexandria database", "space_group": "Immm", "cell": {"a": 4.378, "b": 10.059, "c": 12.74}, "sites": [["La", "2a", 0, 0, 0], ["La", "4i", 0, 0, 0.3184], ["Cu", "4h", 0, 0.2257, 0.5], ["Ga", "2d", 0.5, 0, 0.5], ["Ga", "8l", 0, 0.2745, 0.1306], ["Ga", "8l", 0, 0.3679, 0.3356]]}}, "values": {"formation_energy_eV_per_atom": -0.546, "energy_above_hull_meV_per_atom": 84, "cohesive_energy_eV_per_atom": 3.77, "band_gap_eV": 0.0, "states_at_fermi_level_per_eV_per_atom": 0.43, "unenhanced_sommerfeld_coefficient_mJ_per_K2_per_mol_of_atoms": 1.02, "density_g_per_cm3": 7.09, "volume_Å3_per_atom": 19.6, "magnetic_order": "none", "dimensions_of_bonding": 3, "is_polar": false, "nearest_neighbours_Å": {"Cu–Ga": 2.5, "Ga–Ga": 2.62, "La–Ga": 3.17}, "neighbours": {"La1": "12 Ga (4 at 3.20 and 8 at 3.28 Å), 4 Cu at 3.48 Å and 2 La at 4.04 Å", "La2": "14 Ga (10 at 3.17 to 3.22 and 4 at 3.62 to 3.65 Å), 2 Cu at 3.22 Å and 1 La at 4.04 Å", "Cu": "8 Ga (2 at 2.50, 4 at 2.74 and 2 at 3.13 Å) and 4 La (2 at 3.22 and 2 at 3.48 Å)", "Ga1": "4 Ga at 2.79 Å, 4 Cu at 3.13 Å and 4 La at 3.17 Å [cuboctahedron]", "Ga2": "4 Ga (2 at 2.62, 1 at 2.76 and 1 at 2.79 Å), 2 Cu at 2.74 Å and 4 La (2 at 3.19, 1 at 3.20 and 1 at 3.62 Å) [1 more Ga at 3.34 Å]", "Ga3": "1 Cu at 2.50 Å, 4 Ga (2 at 2.62, 1 at 2.65 and 1 at 2.76 Å) and 4 La (2 at 3.22 and 2 at 3.28 Å)"}, "lowest_mixture_of_other_formulas": [{"formula": "LaCuGa3", "space_group": "I4mm", "share_of_atoms": 0.625, "formation_energy_eV_per_atom": -0.608}, {"formula": "La3Ga8", "space_group": "Immm", "share_of_atoms": 0.196, "formation_energy_eV_per_atom": -0.727, "structure_is_from": "Alexandria"}, {"formula": "La2CuGa7", "space_group": "P4mm", "share_of_atoms": 0.179, "formation_energy_eV_per_atom": -0.595, "structure_is_by_analogy": true}], "energy_above_that_mixture_meV_per_atom": 84}, "notes_on_the_results": {"notes": ["No lower state came from starting with parallel or opposed spins."]}, "run_times": {"relaxation_and_ground_state": ["The learned potential PET-MAD, first guess at the structure, which DFT may not use (14 atoms): 17 s on 4 vCPUs (AMD EPYC).", "r²SCAN single point, 4 runs (14 atoms): from 12 s (135 k-points, light settings) to 33 s (192 k-points, light settings) on 4 vCPUs (Intel Xeon), summing to 95 s.", "r²SCAN single point, 10 runs: from 7 s to 42 s (both of those: 14 atoms, 135 k-points, spin-polarised, light settings) on 16 vCPUs, summing to 4.3 min.", "r²SCAN relaxation, 2 runs (14 atoms): 9 s (135 k-points, 6 steps) and 31 s (324 k-points, 4 steps) on 16 vCPUs.", "r²SCAN single point with band energies (14 atoms, 160 k-points, bands at 135 k-points): 22 s on 16 vCPUs (Intel Xeon).", "Together these used 93 vCPU-minutes."]}}